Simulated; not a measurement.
{"formula": "Sc3Mg2Ga4", "space_group": "C2/m", "property": "optical response and colour of a metal", "method": {"name": "r²SCAN", "program": "dft", "known_error": "In our tests on 21 metals, its reflectance near 633 nm missed the measured one by 4 percentage points in the median, but by 19 to 28 in copper, TiN and AuAl₂, and in an earlier test by 38 in VN."}, "notes": ["The spectrum is that of independent particles, without local fields or spin–orbit coupling. The free electrons' damping isn't calculated, but taken as 0.1 eV. The transitions between bands are smeared by 0.1 eV, and their lifetimes, which would smooth peaks and dips, are left out.", "A reflectance is a flat surface's at normal incidence, and the colour is that of its mirror reflection in daylight. They and ε are means over polarisations. The film is free-standing and has that mean ε, and the sunlight is AM1.5G. The sphere is far smaller than the wavelength, and a value for a range is a mean over photon energy. The dip is the lowest clear local minimum from 390 to 750 nm, and its place is only rough.", "The lowest plasmon is taken as the first energy at which ε₁ rises through zero with an ε₂ under 2, or under 5 if that zero is sharp. The strongest peak of energy loss can lie far higher. Over 8 eV ε₁ often grazes zero, so the plasmon can be many eV wide, and another zero could have counted. Its energy hasn't been tested against measurement."], "values": {"unscreened_plasma_energy_of_free_electrons_eV": 3.58, "least_unscreened_plasma_energy_over_polarisations_eV": 3.29, "polarisation_of_plasmon_and_onset": "in the direction in which the crystal conducts best", "lowest_plasmon_eV": 14.04, "interband_onset_eV": null, "reflectance_percent": {"450 nm": 48, "550 nm": 51, "633 nm": 53, "650 nm": 53}, "permittivity_at_633_nm": {"ε1": 0.61, "ε2": 19}, "dip_in_reflectance": {"wavelength_nm": 480, "reflectance_percent": 46}, "interband_ε2": {"0.5 eV": 65, "0.75 eV": 50, "1 eV": 28, "1.25 eV": 24, "1.5 eV": 22, "2 eV": 19, "3 eV": 17, "5 eV": 7.6}, "colour_CIELAB": {"L*": 76, "a*": 2, "b*": 3, "C*": 4}, "sunlight_absorbed_by_an_opaque_piece_percent": 43, "daylight_through_a_10_nm_film_percent": 26, "width_of_hyperbolic_range_eV": 0.0, "absorption_of_a_small_sphere_in_water_um2_per_um3": {"400 to 700 nm": 14, "700 to 1350 nm": 5.6}, "mean_interband_ε2_from_800_to_2500_nm": 36}, "structure": {"cell": {"a": 10.302, "b": 4.447, "c": 8.456, "beta": 118.5}, "sites": [["Sc", "2a", 0, 0, 0], ["Sc", "4i", 0.345, 0, 0.3244], ["Mg", "4i", 0.3678, 0, 0.7004], ["Ga", "4i", 0.0513, 0, 0.3883], ["Ga", "4i", 0.2801, 0, 0.9462]], "relaxed_in": "r²SCAN", "starting_structure": "a calculated one from the Alexandria database"}, "ground_state": {"method": "r²SCAN", "program": "dft", "energy_above_hull_meV_per_atom": 72, "magnetic_order": "none"}, "notes_on_the_results": {"notes": ["The free electrons' plasma energy is 3.58 eV (4.0 nearly perpendicular to the bc plane, 3.3 along b and 3.3 at 8° from c). The plasmon is given for light polarised in the direction in which the crystal conducts best. That polarisation's ε₁ first rises through zero at 2.50 eV, but with an ε₂ of 13 that is too damped to count as a plasmon. The lowest zero that is sharp, or has little loss, is the plasmon at 14.04 eV.", "Up to 8 eV, the mean ε₂ of the transitions between bands has a local peak of 18 at 3.5 eV. For light polarised in the direction in which the crystal conducts best, the ε₂ of the transitions between bands is already over 1 at 0.3 eV, the lowest energy that is looked at, so no onset is given. A clear window, in which it stays under 1 just above the plasmon, is looked for only where the plasmon lies under 5 eV.", "At 633 nm, by axis, ε is −1.6 + 17i nearly perpendicular to the bc plane, −1.3 + 20i at 4° from c and 4.8 + 21i along b. Depending on the polarisation, the reflectance runs from 51 to 56%, a contrast of 4 points by the unrounded values.", "The absorption of a small sphere of it in water has no strong, clear peak between 0.5 and 5 eV, but rises to 66 μm² per μm³ by 5 eV. The sphere's plasmon needs ε₁ near −3.5 and a small ε₂.", "From 0.94 eV to 2.50 eV, ε₁ is negative for one polarisation and positive for another, and that is the widest of several such stretches. But to count as hyperbolic it has to be larger in size than ε₂ in both, and no such range is 0.05 eV wide. Within that stretch it comes nearest at 1.52 eV, where ε is −8.5 + 20i at 57° from a and 8.5 + 20i along b."]}, "run_times": {"this_property": ["r²SCAN single point with independent-particle optics (9 atoms, 375 k-points, 119 bands, k·p interpolation between the k-points): 88 s on 4 vCPUs (AMD EPYC)."]}}